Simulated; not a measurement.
{"formula": "K2CaCl4", "space_group": "Pbam", "property": "refractive index and optical absorption", "method": {"name": "r²SCAN+rVV10 by independent particles, moved to HSE06's gap, without excitons, local fields, phonons or spin–orbit coupling", "program": "dft", "known_error": "In our tests on 54 crystals with direct gaps over 1.2 eV, it missed the refractive index measured below the gap by 3% on average, while Abbe numbers were about a quarter too high, and absorption near the edge was often only half the measured."}, "notes": ["The onsets rest on HSE06's gap, which is too narrow in such halides, and leave out excitons, which lower a real edge and so take back part of that error. In our tests on five, that gap lay from 1.5 eV under the measured edge of absorption to 0.3 above it.", "The remaining notes are on the crystal's structure and ground state.", "The gap of a halide in r²SCAN+rVV10 is typically 25 to 35% too narrow, by our tests."], "values": {"refractive_index_at_long_wavelengths": 1.6, "electronic_permittivity": 2.55, "refractive_index_at_589_nm": 1.61, "refractive_index_at_589_nm_by_polarisation": {"along a": 1.61, "along b": 1.61, "along c": 1.62}, "birefringence_at_long_wavelengths": 0.005, "birefringence_at_589_nm": 0.005, "abbe_number": 50, "onset_of_direct_absorption_at_1_per_μm_eV": 6.71, "onset_above_band_gap_eV": 0.13, "onset_of_direct_absorption_at_10_per_μm_eV": 7.57, "direct_absorption_at_589_nm_per_μm": 0, "efficiency_of_an_ideal_solar_cell_0.5_μm_thick_by_direct_absorption_percent": 0.0}, "structure": {"cell": {"a": 7.654, "b": 12.457, "c": 4.239}, "sites": [["K", "4g", 0.0794, 0.3196, 0], ["Ca", "2b", 0, 0, 0.5], ["Cl", "4g", 0.2232, 0.0499, 0], ["Cl", "4h", 0.1333, 0.8009, 0.5]], "relaxed_in": "r²SCAN+rVV10", "starting_structure": "a calculated one, made by putting other elements into a structure from the Materials Project or the Crystallography Open Database and relaxing it with the learned potential PET-OMat"}, "ground_state": {"method": "r²SCAN+rVV10", "program": "dft", "energy_above_hull_meV_per_atom": 1, "magnetic_order": "none"}, "notes_on_the_results": {"notes": ["Every transition is moved up by 0.83 eV, which makes the least direct gap 6.58 eV, as in HSE06. That is also its band gap.", "The transition across r²SCAN+rVV10's least direct gap, at Γ, is allowed: its Kane energy 2|p|²/m is 1.38 eV, as a mean over polarisations (0.00 along a, 4.1 along b and 0.00 along c).", "Some polarisation reaches 1 per μm at 6.60 eV, and at 6.75 eV all of them do, a spread of 0.15 eV. By axis, it is first reached at 6.75 eV along a, 6.60 eV along b and 6.75 eV along c.", "Up to 14 eV, the mean ε₂, smoothed by 0.1 eV, has peaks of 3.8 at 8.4 eV and 4.3 at 9.9 eV."]}, "run_times": {"this_property": ["HSE06 single point with band energies (14 atoms, 20 k-points, bands at 6 k-points): 14 s on 16 vCPUs (AMD EPYC).", "r²SCAN+rVV10 single point with independent-particle optics (14 atoms, 48 k-points, 24-point k-mesh for the optics, 144 bands, k·p interpolation between the k-points): 87 s on 4 vCPUs (Intel Xeon).", "r²SCAN+rVV10 single point with independent-particle optics (14 atoms, 48 k-points, 1 k-point for the optics, 55 empty bands): 37 s on 4 vCPUs (Intel Xeon).", "Together these used 12 vCPU-minutes."]}}